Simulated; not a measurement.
{"molecule": "MoS2", "what": "The cross section and rate for the ionisation of molybdenum disulfide by electrons, with its polarisability, in the gas", "formula": "MoS2", "about": "Each species is calculated as one molecule in vacuum, in its lowest form found. Molecules are chosen to fill series, and some have never been made.", "series": ["The ions of MS2, in the gas", "The ions of MoX2 (X doubly bound), in the gas", "The ions of MoO₂₋ₙSₙ, in the gas", "The ions of MoSₙ, in the gas"], "method": {"structure": "The lowest form found of the neutral, a triplet, from starts that the learned potential OrbMol-v2 proposed. It was relaxed in ωB97X-D3(BJ), in PySCF.", "cross_section": "The binary-encounter-Bethe (BEB) model of Kim and Rudd (Phys. Rev. A 50, 3954), a formula with no fitted constant, on the binding and kinetic energies of Hartree–Fock orbitals from PySCF 2.15.1. Those are in def2-TZVP. The level with the largest share (70%) of the orbital that ωB97X-D3(BJ)'s ion lacks is moved to ωB97M-V's vertical ionisation energy, as is any that lies above that, and the others keep Hartree–Fock's energies, which are often too deep. The rates depend strongly on those levels, so they're rougher than the peak. It's the total over all the ions that a collision gives, but leaves out excitation followed by autoionisation. Orbitals of like energies are listed together. Atoms beyond Ne have that basis uncontracted, and SBKJC core potentials, after Huo and Kim (Chem. Phys. Lett. 319, 576). Ionisation from those cores is left out.", "on_G₀W₀'s_levels": "The same sum, on ωB97X-D3(BJ)'s orbitals in that basis, with their binding energies from PySCF's G₀W₀ (density-fitted, by analytic continuation), and with no level moved. Each estimates a band of the photoelectron spectrum, without spin–orbit coupling, though beyond about 20 eV a real band often breaks up into satellites. Levels that DFT puts deeper than 40 eV only keep DFT's energies, and are marked so. A level's make-up is Löwdin's, in the free atoms' orbitals. Each spin has levels of its own, which only roughly stand for the ion's multiplets.", "dipole_and_polarisability": "ωB97M-V without its VV10 term, in PySCF, with all electrons in x2c-TZVPPall and diffuse functions. The polarisability is the electronic part alone, from the dipole in small static fields."}, "checks_against_measurements": ["On 1 measured peak cross section of a transition metal's compound, BEB on Hartree–Fock's levels is off by 0.30 Å² (2.0%), but that is too few to judge. BEB on G₀W₀'s levels is off by 9.7%.", "The rates, and the cross sections away from the peak, aren't checked.", "On 23 measured first photoelectron bands of transition metals' compounds (mostly closed shells), G₀W₀ is off by a mean of 0.25 eV (2.6%) and at most 0.7 eV, which passes the limit of 5% that was set beforehand. Their deeper levels aren't checked.", "On 16 measured polarisabilities (of hydrides, halides, three metallocenes and OsO4), ωB97M-V is off by a mean of 0.31 Å³ (3.6%), which passes the limit of 6% that was set beforehand, as do its trends. It had no case like this one, so this counts as unchecked."], "doubts": ["Some of these results are doubtful; see the notes after them."], "vertical_ionisation_energy_eV": {"ωB97M-V": 8.24, "PBE0-D3(BJ)": 8.25, "r²SCAN-D4": 8.18, "B2GP-PLYP-D3(BJ)": 8.66, "CCSD(T)": 8.12}, "Hartree–Fock_orbitals_[binding_eV,kinetic_eV,electrons]": [[8.5, 24.6, 1, "moved to the ionisation energy"], [9.0, 22.7, 1], [9.8, 25.0, 1], [10.6, 20.5, 1], [11.1, 19.2, 1], [11.8, 19.6, 1], [11.9, 23.9, 1], [11.9, 38.1, 2], [12.3, 26.4, 1], [12.7, 20.9, 1], [12.8, 36.8, 1], [13.0, 43.7, 1], [13.4, 34.1, 1], [22.9, 16.9, 1], [23.5, 14.8, 1], [25.4, 15.1, 2], [47.8, 51.5, 1], [49.3, 49.5, 2], [54.3, 49.3, 3], [80.8, 33.0, 1], [85.0, 32.4, 1]], "BEB_cross_section_Å²": {"10 eV": 0.346, "12 eV": 1.14, "15 eV": 3.3, "20 eV": 6.31, "30 eV": 9.75, "50 eV": 12.0, "70 eV": 12.1, "100 eV": 11.4, "200 eV": 8.67, "500 eV": 4.95, "1000 eV": 2.96}, "its_peak": {"eV": 62, "Å²": 12.2}, "BEB_rate_coefficient_for_Maxwellian_electrons_m³_per_s": {"kT = 2 eV": {"value": 6.4e-16, "with_the_methods'_highest_and_lowest_ionisation_energies": [5.8e-16, 6.6e-16]}, "kT = 3 eV": {"value": 4.3e-15, "with_the_methods'_highest_and_lowest_ionisation_energies": [4.1e-15, 4.4e-15]}, "kT = 5 eV": {"value": 2.4e-14, "with_the_methods'_highest_and_lowest_ionisation_energies": [2.3e-14, 2.4e-14]}, "kT = 10 eV": {"value": 1e-13, "with_the_methods'_highest_and_lowest_ionisation_energies": [1e-13, 1e-13]}}, "on_G₀W₀'s_levels": {"G₀W₀_levels_[binding_eV,kinetic_eV,electrons,make-up]": [[8.2, 31.9, 1, "62% S 3p, 33% Mo 4d"], [8.9, 32.6, 1, "46% Mo 4d, 32% S 3p"], [9.3, 19.8, 2, "96% S 3p"], [10.0, 20.7, 1, "83% S 3p"], [10.6, 24.1, 2, "72% S 3p, 24% Mo 4d"], [10.7, 31.8, 1, "55% S 3p, 41% Mo 4d"], [10.7, 37.7, 1, "65% Mo 4d, 33% S 3p"], [11.0, 27.7, 1, "54% S 3p, 45% Mo 4d"], [11.3, 32.7, 1, "56% S 3p, 37% Mo 4d"], [11.6, 25.7, 1, "63% S 3p, 31% Mo 4d"], [11.7, 34.7, 1, "50% S 3p, 42% Mo 4d"], [11.9, 29.7, 1, "53% S 3p, 40% Mo 4d"], [20.2, 16.0, 2, "88% S 3s"], [20.5, 14.3, 2, "82% S 3s"], [45.4, 50.5, 2, "99% Mo 4p", "DFT's"], [47.1, 49.7, 4, "98% Mo 4p", "DFT's"], [73.7, 33.1, 2, "97% Mo 4s", "DFT's"]], "BEB_cross_section_Å²": {"10 eV": 0.438, "12 eV": 1.88, "15 eV": 4.59, "20 eV": 7.91, "30 eV": 11.9, "50 eV": 14.1, "70 eV": 14.1, "100 eV": 13.2, "200 eV": 9.89, "500 eV": 5.58, "1000 eV": 3.33}, "its_peak": {"eV": 59, "Å²": 14.2}, "BEB_rate_coefficient_for_Maxwellian_electrons_m³_per_s": {"kT = 2 eV": 9e-16, "kT = 3 eV": 5.9e-15, "kT = 5 eV": 3.1e-14, "kT = 10 eV": 1.3e-13}, "agreement": "Its first level, at 8.22 eV, is within 1% of ωB97M-V's vertical ionisation energy. Its peak is 17% above that on Hartree–Fock's levels, and its rate at kT = 3 eV is 37% above theirs."}, "in_ωB97M-V": {"dipole_moment_D": 3.92, "mean_polarisability_Å³": 13.8}, "atoms_in_ωB97X-D3(BJ)_Å": "Mo 0.000 0.000 0.000; S 1.928 0.791 0.039; S -1.342 1.091 -1.163", "notes_on_the_results": {"doubts": ["In the reference determinant of B2GP-PLYP-D3(BJ), MoS2 is a mixture of spins (⟨S²⟩ is 2.17, against 2.00 for a pure triplet), which makes B2GP-PLYP-D3(BJ) less sure.", "In ωB97M-V, MoS2⁺ at the neutral's structure is a mixture of spins (⟨S²⟩ is 0.91, against 0.75 for a pure doublet), and no energy is corrected for that."]}, "run_times": ["ωB97X-D3(BJ) relaxations of a neutral species, with its vibrations, and its single points in four functionals and with spin–orbit coupling, and its ions at that structure, its Hartree–Fock orbitals and its dipole in small fields, in PySCF (3 atoms): 650 s on 4 vCPUs (AMD EPYC).", "ωB97X-D3(BJ) single points of a neutral and its cation, with the neutral's Hartree–Fock orbitals and G0W0 levels, in PySCF (3 atoms): 50 s on 4 vCPUs (Intel Xeon)."]}